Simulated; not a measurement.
{"formula": "Y6CTe3S2", "space_group": "C2/m", "property": "plasma frequency and Fermi velocity", "method": {"name": "r²SCAN", "program": "The DFT code and BoltzTraP2 26.3.1", "known_error": "In our tests on 28 metals, its plasma frequencies missed the measured ones by 13% in the median and were mostly too high, most of all in the magnets Fe and FeSn, at 1.7 and 2.6 times the measured."}, "notes": ["BoltzTraP2 interpolated the bands from 227 irreducible k-points. The sums over the Fermi surface are at 300 K, without spin–orbit coupling. The plasma frequency is Drude's, unscreened. All electrons are taken to have one mean free path λ, which isn't calculated. Correlations that make electrons heavier are left out."], "structure": {"cell": {"a": 6.96, "b": 12.046, "c": 7.311, "beta": 108.45}, "sites": [["Y", "4i", 0.2382, 0, 0.7974], ["Y", "8j", 0.2191, 0.1535, 0.1973], ["C", "2a", 0, 0, 0], ["Te", "2d", 0, 0.5, 0.5], ["Te", "4h", 0, 0.1734, 0.5], ["S", "4g", 0, 0.3344, 0]], "relaxed_in": "r²SCAN", "starting_structure": "a calculated one from the Alexandria database"}, "values": {"plasma_frequency_eV": 3.22, "rms_fermi_velocity_1e5_m_per_s": 4.9, "resistivity_times_mean_free_path_1e-16_ohm_m2": 24.0, "lowest_plasma_frequency_eV": 2.09, "highest_plasma_frequency_eV": 3.66, "resistivity_times_mean_free_path_along_best_axis_1e-16_ohm_m2": 18.9, "resistivity_times_mean_free_path_along_worst_axis_1e-16_ohm_m2": 51.2}, "ground_state": {"method": "r²SCAN", "program": "dft", "energy_above_hull_meV_per_atom": 16, "magnetic_order": "none"}, "notes_on_the_results": {"notes": ["The plasma frequency is 3.66 eV along a, 3.64 along b and 2.09 normal to the ab plane, with a root mean square of 3.22. On their own k-mesh, these sums have 0.40 states per eV and atom at the Fermi level.", "The resistivity times λ is 18.9 × 10⁻¹⁶ Ω m² along b, 19.0 along a and 51.2 normal to the ab plane, with a harmonic mean of 24.0."]}, "run_times": {"this_property": ["r²SCAN single point with band energies, 3 runs (12 atoms, 180 k-points): from 11 s (bands at 84 k-points) to 22 s (bands at 320 k-points) on 16 vCPUs (AMD EPYC), summing to 50 s.", "BoltzTraP2, band interpolation and Boltzmann transport, 2 runs (12 atoms, 4 bands): 3 s (84 irreducible k-points) and 3 s (227 irreducible k-points) on 4 vCPUs (Intel Xeon).", "Together these used 14 vCPU-minutes."]}}